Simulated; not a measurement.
{"formula": "KZnF3", "space_group": "Pm-3m", "property": "the elastic constants, and the bulk, shear and Young's moduli", "method": {"name": "small strains, starting from the crystal as relaxed in BEEF-vdW", "program": "VASP 6.6.1", "run_in": "BEEF-vdW", "as_run": ["VASP strained the relaxed crystal, in BEEF-vdW."], "in_general": "The cell is strained slightly along each independent direction, its atoms are relaxed, and the elastic constants are read from the stresses, in the ground state's own method and magnetic order. The moduli are Hill's means for a dense polycrystal at 0 K. They say how a perfect crystal gives at first, and nothing of when it yields or breaks. Our DFT code, VASP or ABINIT gives the forces and stresses, and our own scripts fit the constants to them. Outside our DFT code they also relax the atoms, and they correct VASP's stress for its cutoff."}, "notes": ["VASP strained the relaxed crystal, in BEEF-vdW."], "structure": {"cell": {"a": 4.168}, "sites": [["K", "1a", 0, 0, 0], ["Zn", "1b", 0.5, 0.5, 0.5], ["F", "3c", 0, 0.5, 0.5]], "relaxed_in": "BEEF-vdW", "starting_structure": "a measured one from the Crystallography Open Database"}, "values": {"bulk_modulus_in_GPa": 65, "shear_modulus_in_GPa": 32, "Young's_modulus_in_GPa": 83}, "notes_on_the_results": {"notes": ["Elastic constants in GPa (atoms relaxed under strains of about 1%): C₁₁ = 105, C₁₂ = 44.9, C₄₄ = 33.8.", "A polycrystal, by Hill's mean: bulk modulus 65.0 GPa, shear modulus 32.3 GPa, Young's modulus 83.2 GPa, Poisson's ratio 0.29."]}, "run_times": {"this_calculation": ["The learned potential PET-OMat, finite-difference Hessian to precondition DFT's relaxation, 2 runs (5 atoms): 1 s each on 4 vCPUs (AMD EPYC).", "VASP, BEEF-vdW relaxation in a fixed cell for the elastic constants, 2 runs (5 atoms, 256 k-points, 1 step): 23 to 24 s each on 16 vCPUs (AMD EPYC).", "Together these used 13 vCPU-minutes."]}}